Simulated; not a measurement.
{"formula": "Ba3SnTeS4", "space_group": "Cmcm", "property": "point defect", "of": {"defect": "Sn vacancy"}, "method": {"name": "r²SCAN+rVV10 supercell at one k-point, searched from several starting structures in PBEsol, corrected for its size, and set against HSE06's band edges", "program": "VASP 6.6.1, with our DFT code for the band edges and the permittivity, and pydefect 0.10.1 for the correction"}, "notes": ["Charges from +2 to −4 were calculated, in a supercell of 54 atoms whose images lie 9.8 Å apart. There, at one mean-value k-point, away from Γ, VASP relaxed 44 defect structures with PBEsol, and then, with r²SCAN+rVV10, the best at each charge that the defect held. A relaxation stops, often at its first step in the second functional, once it is predicted to gain under 4 meV more in the first or 8 meV in the second, and that gain is counted. One that runs out of steps may have up to 50 meV left. The size correction (after Kumagai and Oba) uses a static permittivity of 13 to 27 by axis.", "The remaining notes are on the crystal's structure and ground state.", "The gap in r²SCAN+rVV10 is typically 20 to 30% too narrow, by our tests.", "With spin–orbit coupling a gap in r²SCAN+rVV10 is usually too narrow, so it needn't be nearer the real one than the gap without."], "caution": "Some of these results are doubtful; see the notes after them.", "structure": {"cell": {"a": 6.968, "b": 16.442, "c": 9.795}, "sites": [["Ba", "4c", 0, 0.0498, 0.25], ["Ba", "8f", 0, 0.3456, 0.0164], ["Sn", "4c", 0, 0.8162, 0.25], ["Te", "4c", 0, 0.504, 0.25], ["S", "8f", 0, 0.1068, 0.5475], ["S", "8g", 0.2264, 0.2313, 0.25]], "relaxed_in": "r²SCAN+rVV10", "starting_structure": "a calculated one from the Open Quantum Materials Database"}, "values": {"host_band_gap_eV": 2.76, "stable_charges": [2, 0, -2, -4], "further_charges_may_be_stable": true, "transition_levels": [{"charges": "+2/0", "above_valence_band_eV": 0.78, "below_conduction_band_eV": 1.98}, {"charges": "0/-2", "above_valence_band_eV": 1.44, "below_conduction_band_eV": 1.32}, {"charges": "-2/-4", "above_valence_band_eV": 1.7, "below_conduction_band_eV": 1.06}], "formation_energy_with_fermi_level_at_valence_band_top_eV": {"+2": 0.35, "+1": 1.36, "0": 1.92, "-2": 4.8, "-4": 8.19}, "formation_energy_with_fermi_level_in_mid_gap_eV": 1.92, "growth_for_these_energies": {"favours_the_defect": "most", "chemical_potentials_from_elements_at_0_K_eV": {"Sn": -0.88}, "in_equilibrium_with": ["the phases into which the crystal would decompose, in its place", "solid BaS from the Materials Project", "solid Ba₇Sn₃S₁₃ from the Materials Project", "solid Ba₂SnTe₂S₂ (structure by analogy)", "solid BaTe₃ from the Materials Project"]}, "opposite_growth": {"chemical_potentials_from_elements_at_0_K_eV": {"Sn": -0.27}, "in_equilibrium_with": ["the phases into which the crystal would decompose, in its place", "solid BaS from the Materials Project", "solid Ba₇Sn₃S₁₃ from the Materials Project", "solid BaSnS₂ from the Materials Project"], "adds_to_formation_energy_eV": 0.61}}, "ground_state": {"method": "r²SCAN+rVV10", "program": "our DFT code", "energy_above_hull_meV_per_atom": 10, "magnetic_order": "none"}, "notes_on_the_results": {"notes": ["Aligned by the mean electrostatic potential, HSE06's valence-band top lies 0.31 eV below r²SCAN+rVV10's, and its conduction-band bottom 0.21 eV above r²SCAN+rVV10's, whose gap is 2.23 eV with the supercell's settings. These values leave out spin–orbit coupling, which narrows the ground state's gap by 0.13 eV. Unless it is said below, a deep level stays put while those edges move, so its depth changes by that edge's shift.", "The level (+2/0) takes more than one electron at once (negative U), and there the charge +1 lies 0.22 eV higher. The level (0/−2) is where those two charges cross, but the charge −1 may be stable between them, since its hole might trap itself in so polar a crystal, and no distortion that would trap it was calculated. The charge of 0 may not be stable at all, since the state at a charge of −1 may lie lower. The level (−2/−4) takes more than one electron at once (negative U), and there the charge −3 lies 0.11 eV higher with its hole self-trapped (and its self-interaction taken out).", "At a charge of −4, its 4 nearest S (at first 2.36 Å away) move about 0.05 Å outwards. At a charge of −2, one S atom nearby moves 1.0 Å, and then has 1 S at 2.10 Å, while one other S atom moves 0.8 Å. At a charge of 0, one S atom nearby moves 1.5 Å towards the site, and then has 2 S at 2.06 Å. At a charge of +2, one S atom nearby moves 2.1 Å, into the empty site, and then has 3 S at 2.04 Å.", "These energies put the crystal 10 meV per atom above its competing phases of other formulas, which is within the functional's error, so it is taken as level with them, which narrows the chemical potentials' range or fixes them.", "The following capture's numbers are only for information, and aren't settled, since one of its two states is never stable. At a charge of −3 the defect can capture an electron from the conduction-band bottom, which frees 1.18 eV. The atoms then move, by 4.7 amu^½ Å in mass-weighted distance, and give 0.51 eV to phonons, so the emission peaks at 0.66 eV. Of that relaxation, 0.20 eV is the correction for the cell's size, mostly for the ions' polarisation beyond it. The motion and its forces are only those within the cell. By the forces that set off that motion, the phonons' mean energy is 20 meV, and so the Huang–Rhys factor is 26. That makes the band 0.24 eV wide at half its height in the cold, and 0.39 eV at 300 K. The two states' parabolas cross 0.21 eV up, which is the classical barrier to capture without light. Any error in HSE06's gap passes into these energies. This capture is at the level (−3/−4), 1.58 eV above the valence-band top and 1.18 eV below the conduction-band bottom. That isn't among the levels above, since the state at a charge of −3 misses being stable by 0.11 eV where it comes nearest. In that state the hole traps itself. It is shared by two S, which close from 3.87 to 3.57 Å and hold 45% and 26% of its orbital.", "At a charge of −2 at least one starting structure didn't settle, or rearranged the whole cell, and is left out. At a charge of −2 or above, the vacancy's holes can bond the anions around it in many ways. So further starting structures brought those anions together, or moved one towards the empty site. The most promising new structures, if any, were also relaxed in r²SCAN+rVV10, and count where it finds them clearly lower. A still lower one isn't ruled out.", "These further numbers aren't settled. A state at a charge of −1 isn't counted, since this method can't put a further, loosely held hole on the same footing as the trapped first one. If it is counted, then by r²SCAN+rVV10's own states, at +2, +1, 0, −1, −2, −3 and −4, without the trapped one, the metastable (−1/−2) lies 1.00 eV above the valence-band top.", "With the Fermi level at the valence-band top, the formation energy is 6.61 eV at a charge of −3. By these runs that charge is never stable.", "With the Fermi level less than 0.71 eV below the conduction-band bottom its energy is below zero, so it would form until it had pushed the Fermi level back.", "The size correction reaches 2.4 eV, so the energy at a charge of −4 is less sure. At a charge of +2 it has in effect become S on Sn's site beside a vacancy of S. No barrier to that change was calculated, so a plain vacancy may persist, with other levels. Only the nearest neighbours are listed, so longer bonds may be left out. HSE06 often makes so wide a gap too narrow, by a few tenths of an eV or, in the widest, by over 2 eV, so levels may lie further from one edge or both than is given, and one just inside the true gap may be missed. The edges' error also passes into the formation energies of charged states, and of those with a shallow or localised carrier."], "on_the_method": {"known_error": "This sort of defect wasn't checked systematically, but donors' levels deeper than 0.1 eV were 0.4 eV from measured ones on average, and anion vacancies' 0.6 eV; formation energies were 0.5 eV off for Schottky and Frenkel pairs, nearly all in halides, and a like calculation of neutral oxygen vacancies was 0.8 eV off."}}, "run_times": {"this_property": ["Our DFT code, r²SCAN single point, 2 runs (18 atoms): 21 s (72 k-points) and 22 s (24 k-points) on 4 vCPUs (AMD EPYC).", "Our DFT code, r²SCAN single point with band energies (18 atoms, 24 k-points, bands at 49 k-points): 18 s on 16 vCPUs (AMD EPYC).", "Our DFT code, r²SCAN single point with band energies (18 atoms, 24 k-points, bands at 8 k-points): 21 s on 4 vCPUs (AMD EPYC).", "Our DFT code, HSE06 single point (18 atoms, 32 k-points): 1.9 min on 32 vCPUs (Intel Xeon).", "Our DFT code, r²SCAN single point with band energies (18 atoms, 45 k-points, bands at 4 k-points): 22 s on 4 vCPUs (Intel Xeon).", "Our DFT code, r²SCAN DFPT Γ-point phonons, permittivity and Born charges with their ground state (18 atoms, 36 k-points, further k-points of its own for the field's response): 56 s on 16 vCPUs (AMD EPYC).", "Our DFT code, r²SCAN DFPT Γ-point phonons with their ground state (18 atoms, 120 k-points): 73 s on 16 vCPUs (AMD EPYC).", "pydefect, finite-size charge corrections, 47 runs: 2 to 9 s each on 4 vCPUs (AMD EPYC), summing to 2.2 min.", "Its runs, timed or not, include those on the perfect crystal, and any on an element, but not those behind its hull of competing phases."]}}